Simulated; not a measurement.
{"formula": "Sr3Ca2Pt2", "space_group": "C2/c", "property": "relaxed structure and formation energy", "method": {"name": "r²SCAN", "program": "our DFT code", "known_error": "On alloys and other crystals with few anions or none in our tests, it missed measured formation enthalpies by 0.05 eV per atom and volumes by 1.5% on average. Its competing phases and elements may have used any of our builds. Put on one zero, their energies agreed within 0.13 meV per atom in nine of ten, but about one magnetic run in fifty ended in another state."}, "notes": ["A learned potential took the relaxation's first steps, and DFT finished it. No distortion of lower symmetry was looked for, except any that an order of spins or orbitals brings, so the crystal may be unstable against one.", "The values with spin–orbit coupling rest on a further run, with no atom moved. All the others leave it out. In our tests on six compounds, our DFT code and VASP differed by 0.01 eV per atom on average in the coupling's effect on the formation energy.", "The hull is built from a list of measured and predicted phases of these elements, in the same method. Most of those were relaxed by a learned potential and then loosely by DFT, which in a few left the potential's cell as it was.", "In our tests the cohesive energies of 22 transition metals missed by 0.4 eV per atom on average, and a compound carries its elements' errors in proportion.", "The states at the Fermi level are averaged over about 0.1 eV.", "A label such as Sr1 counts that element's sites, in the structure's order.", "The formation energy is relative to fcc Sr (ferromagnetic in r²SCAN, unlike the real metal; the moments lower that metal by about 8 meV per Sr atom), fcc Ca and fcc Pt."], "values": {"formation_energy_eV_per_atom": -0.669, "energy_above_hull_meV_per_atom": 12, "cohesive_energy_eV_per_atom": 3.66, "band_gap_eV": 0.0, "states_at_fermi_level_per_eV_per_atom": 0.52, "unenhanced_sommerfeld_coefficient_mJ_per_K2_per_mol_of_atoms": 1.21, "density_g_per_cm3": 5.27, "volume_Å3_per_atom": 33.03, "magnetic_order": "none", "formation_energy_with_spin_orbit_eV_per_atom": -0.636, "band_gap_with_spin_orbit_eV": 0.0, "states_at_fermi_level_with_spin_orbit_per_eV_per_atom": 0.53, "dimensions_of_bonding": 3, "is_polar": false, "nearest_neighbours_Å": {"Ca–Pt": 2.87, "Sr–Pt": 3.12}, "neighbours": {"Sr1": "4 Pt (2 at 3.16 and 2 at 3.27 Å), 4 Sr (2 at 3.63 and 2 at 4.06 Å) and 6 Ca (2 at 3.80, 2 at 3.98 and 2 at 4.09 Å)", "Sr2": "3 Pt (1 at 3.12, 1 at 3.25 and 1 at 3.26 Å), 6 Sr at 3.63 to 4.04 Å and 3 Ca (1 at 3.87, 1 at 3.99 and 1 at 4.07 Å)", "Ca": "3 Pt (1 at 2.87, 1 at 2.90 and 1 at 3.47 Å, the nearest two 141° apart), 2 Ca at 3.58 and 3.59 Å and 6 Sr at 3.80 to 4.09 Å", "Pt": "3 Ca (1 at 2.87, 1 at 2.90 and 1 at 3.47 Å) and 5 Sr at 3.12 to 3.27 Å"}, "lowest_mixture_of_other_formulas": [{"formula": "Ca7Pt3", "space_group": "Pnma", "share_of_atoms": 0.408, "formation_energy_eV_per_atom": -0.769, "structure_is_by_analogy": true}, {"formula": "Sr7Pt3", "space_group": "Pnma", "share_of_atoms": 0.306, "formation_energy_eV_per_atom": -0.664, "structure_is_from": "the Materials Project"}, {"formula": "Sr3Pt", "space_group": "P6_322", "share_of_atoms": 0.286, "formation_energy_eV_per_atom": -0.571, "structure_is_from": "OQMD"}], "energy_above_that_mixture_meV_per_atom": 12}, "structure": {"cell": {"a": 16.777, "b": 7.033, "c": 7.885, "beta": 96.16}, "sites": [["Sr", "4e", 0, 0.0691, 0.25], ["Sr", "8f", 0.2171, 0.063, 0.3297], ["Ca", "8f", 0.0852, 0.4079, 0.9083], ["Pt", "8f", 0.1082, 0.2334, 0.5877]], "relaxed_in": "r²SCAN", "before_relaxation": {"source": "a calculated one, made by putting other elements into a structure from the Materials Project or the Crystallography Open Database and relaxing it with the learned potential PET-OMat", "space_group": "C2/c", "cell": {"a": 16.855, "b": 7.046, "c": 7.895, "beta": 96.57}, "sites": [["Sr", "4e", 0, 0.0717, 0.25], ["Sr", "8f", 0.2183, 0.0619, 0.3289], ["Ca", "8f", 0.085, 0.4049, 0.9093], ["Pt", "8f", 0.1075, 0.2316, 0.5856]]}}, "notes_on_the_results": {"notes": ["Another structure of this formula, one from Alexandria in space group C2/m, lies 21 meV per atom above the crystal.", "No moments survive from a start with parallel spins."]}, "run_times": {"relaxation_and_ground_state": ["The learned potential PET-MAD, first guess at the structure, which DFT may not use (14 atoms): 12 s on 4 vCPUs (AMD EPYC).", "Our DFT code, r²SCAN single point (14 atoms, 30 k-points, spin-polarised): 83 s on 4 vCPUs (AMD EPYC).", "Our DFT code, r²SCAN single point, 3 runs (14 atoms): from 7 s (90 k-points, light settings) to 18 s (90 k-points, spin-polarised, light settings) on 16 vCPUs (AMD EPYC), summing to 40 s.", "Our DFT code, r²SCAN relaxation (14 atoms, 100 k-points, 4 steps): 16 s on 16 vCPUs (AMD EPYC).", "Our DFT code, r²SCAN single point with band energies (14 atoms, 100 k-points, bands at 157 k-points): 30 s on 16 vCPUs (AMD EPYC).", "Our DFT code, r²SCAN single point with density of states (14 atoms, 48 k-points, 384-point k-mesh for the density of states): 23 s on 16 vCPUs (AMD EPYC).", "Our DFT code, r²SCAN+SOC single point with density of states (14 atoms, 48 k-points, 384-point k-mesh for the density of states): 60 s on 16 vCPUs (AMD EPYC).", "Together these used 51 vCPU-minutes."]}}